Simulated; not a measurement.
{"formula": "CuAlS2", "space_group": "I-42d", "property": "relaxed structure and ground state", "method": {"name": "r²SCAN", "program": "ABINIT 10.8.3", "in_general": "The crystal is relaxed with density functional theory in ABINIT, a plane-wave PAW code, using r²SCAN, a meta-GGA functional, with spin. DFT starts from a learned potential's guess (PET-MAD or PET-OMat) where that lies near the starting structure, and from the starting structure too where the guess goes far. A few collinear magnetic orders are tried wherever a moment survives, and the relaxation keeps the starting symmetry unless such an order lowers it. All this is at 0 K, for perfectly ordered crystals, without zero-point energy, spin–orbit coupling, a Hubbard U or long-range dispersion forces. ABINIT's PAW files are the JTH set, which was made with PBE."}, "structure": {"cell": {"a": 5.295, "c": 10.485}, "sites": [["Cu", "4a", 0, 0, 0], ["Al", "4b", 0, 0, 0.5], ["S", "8d", 0.2573, 0.25, 0.125]], "relaxed_in": "r²SCAN", "starting_structure": "a measured one from the Crystallography Open Database", "before_relaxation": {"space_group": "I-42d", "cell": {"a": 5.334, "c": 10.444}, "sites": [["Cu", "4a", 0, 0, 0], ["Al", "4b", 0, 0, 0.5], ["S", "8d", 0.268, 0.25, 0.125]]}}, "values": {"volume_Å3_per_atom": 18.37, "density_g_per_cm3": 3.49, "formation_energy_eV_per_atom": -0.975, "band_gap_eV": 2.26, "least_direct_gap_eV": 2.26, "magnetic_order": "none"}, "measured": ["Measured at an unlisted temperature: a = 5.334 Å and c = 10.444 Å (Brandt et al., Solid State Communications, 1973; COD 9009930). The relaxed volume is 1.1% smaller. In the measured cell, the relaxed fractional coordinates put every atom within 0.06 Å of its measured place."], "notes_on_the_results": {"notes": ["Relaxed CuAlS₂: space group I-42d, 8 atoms in the primitive cell, 18.37 Å³ per atom, 3.49 g/cm³", "Neighbours: Cu has 4 S at 2.31 Å [CuS₄ tetrahedron]. Al has 4 S at 2.26 Å [AlS₄ tetrahedron]. S has 2 Al at 2.26 Å and 2 Cu at 2.31 Å. The shortest Cu–Cu distance is 3.73 Å, Cu–Al 3.73 Å and Al–Al 3.73 Å.", "Formation energy: −0.975 eV per atom, from fcc Cu (space group Fm-3m), fcc Al (space group Fm-3m) and orthorhombic S₈ (space group Fddd).", "Magnetism: no moments survive from a start with parallel spins.", "Band gap (r²SCAN): 2.26 eV, direct, at Γ."]}, "run_times": {"this_calculation": ["ABINIT, r²SCAN single point, 2 runs (8 atoms): 2.0 min (147 k-points) and 2.3 min (32 k-points, spin-polarised, light settings) on 16 vCPUs (AMD EPYC).", "The learned potential PET-OMat, finite-difference Hessian to precondition DFT's relaxation (8 atoms): 9 s on 4 vCPUs (AMD EPYC).", "ABINIT, r²SCAN relaxation (8 atoms, 32 k-points, 2 steps): 2.4 min on 16 vCPUs (AMD EPYC).", "ABINIT, r²SCAN single point with band energies (8 atoms, 75 k-points, bands at 72 k-points): 2.1 min on 16 vCPUs (Intel Xeon).", "Together these used 2.3 vCPU-hours."]}}